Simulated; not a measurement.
{"series": "A molecule breaks one of a surface atom's bonds (the etchant: HF; the proton's relay: none; the atom's end groups: (OH)₂; the atom's bonds to the solid: 2; the kind of bond: an end group's)", "what_changes": "the surface and its site", "about": "These values are gathered from the members' own records, and the series may have further members that aren't given here. A pair of members is compared in the methods that have both. The methods disagree on it if two put it in opposite orders, each by more than any stated margin, and it's otherwise too close to tell if one is within that margin. Signs are counted likewise. A percentage is null where the mean size is within the margin. Agreement between methods doesn't show that they're right.", "quantities": [{"quantity": "the barrier from the lowest earlier minimum on the surface to the saddle, in eV", "methods_and_checks": ["Plane-wave PAW DFT on slabs in the DFT code, with no zero-point terms. A learned potential proposed the structures, r²SCAN+rVV10 converged them, and any other method is a single point on those. Where 17 saddles from the same search were set against experiments, mostly for small molecules on silicon and metals, r²SCAN+rVV10's energy from the gas was off by 0.38 eV on average (70% of their mean size), and too low in 16. Against seven measured activation energies of eliminations from silanes, halodisilanes and germanes in the gas, r²SCAN+rVV10 with zero-point terms was off by 0.18 eV on average (8%), and missed our mark on the changes between like reactions (0.28 eV off, or about 100% of their mean size). On those molecules ωB97M-V (7%) and CCSD(T) (5%) met our marks. The highest step of one atom's removal didn't predict the measured activation energies of eight whole etches of Si and SiO₂, and missed our mark. Three of those, all by halogens or their atoms, had a stage for which no path to a stable product was found, and the other five were off by 0.8 eV on average (about 80%). RPBE has no dispersion term, so can put a state that dispersion binds, as it does a large adsorbed molecule, far too high. The methods' agreement is therefore also counted without it. A value “on a cluster” is a hybrid's on the slab, corrected to the named method on a cluster that is cut from it, and so isn't independent of that hybrid's."], "members": [{"member": "amorphous SiO₂ with 4.1 OH per nm²; site 2; (*O)₂Si(OH)₂; bond to OH", "note": "Its own record lists a doubt.", "r²SCAN+rVV10": 0.99, "CCSD(T) on a cluster": 1.17, "HSE06-D3(BJ)": 1.11, "rev-vdW-DF2": 0.99, "RPBE": 1.12, "ωB97M-V": 1.05}, {"member": "α-quartz SiO₂(0001) with 9.7 geminal silanols per nm²; site 1; (*O)₂Si(OH)₂; bond to OH", "r²SCAN+rVV10": 1.04, "CCSD(T) on a cluster": 1.25, "HSE06-D3(BJ)": 1.14, "rev-vdW-DF2": 1.02, "RPBE": 1.21, "ωB97M-V": 1.12}], "agreement": {"margin": 0.03, "all methods but CCSD(T) on a cluster and RPBE": {"on_each_member's_sign": {"agree": 2, "disagree": 0}, "on_each_pair's_order": {"agree": 0, "disagree": 0, "too_close_to_tell": 1}}, "all methods": {"on_each_member's_sign": {"agree": 2, "disagree": 0}, "on_each_pair's_order": {"agree": 0, "disagree": 0, "too_close_to_tell": 1}}, "HSE06-D3(BJ) against r²SCAN+rVV10": {"on_each_member's_sign": {"agree": 2, "disagree": 0}, "on_each_pair's_order": {"agree": 0, "disagree": 0, "too_close_to_tell": 1}, "mean_difference": 0.11, "mean_absolute_difference_as_percent_of_the_mean_size": 10.8, "mean_absolute_difference_in_changes_between_members_as_percent_of_their_mean_size": 40.0}, "rev-vdW-DF2 against r²SCAN+rVV10": {"on_each_member's_sign": {"agree": 2, "disagree": 0}, "on_each_pair's_order": {"agree": 0, "disagree": 0, "too_close_to_tell": 1}, "mean_difference": -0.01, "mean_absolute_difference_as_percent_of_the_mean_size": 1.0, "mean_absolute_difference_in_changes_between_members_as_percent_of_their_mean_size": 40.0}, "ωB97M-V against r²SCAN+rVV10": {"on_each_member's_sign": {"agree": 2, "disagree": 0}, "on_each_pair's_order": {"agree": 1, "disagree": 0}, "mean_difference": 0.07, "mean_absolute_difference_as_percent_of_the_mean_size": 6.9, "mean_absolute_difference_in_changes_between_members_as_percent_of_their_mean_size": 40.0}, "CCSD(T) on a cluster against r²SCAN+rVV10": {"on_each_member's_sign": {"agree": 2, "disagree": 0}, "on_each_pair's_order": {"agree": 1, "disagree": 0}, "mean_difference": 0.195, "mean_absolute_difference_as_percent_of_the_mean_size": 19.2, "mean_absolute_difference_in_changes_between_members_as_percent_of_their_mean_size": 60.0}, "RPBE against r²SCAN+rVV10": {"on_each_member's_sign": {"agree": 2, "disagree": 0}, "on_each_pair's_order": {"agree": 1, "disagree": 0}, "mean_difference": 0.15, "mean_absolute_difference_as_percent_of_the_mean_size": 14.8, "mean_absolute_difference_in_changes_between_members_as_percent_of_their_mean_size": 80.0}}}, {"quantity": "the largest rise on the whole way from the reactants to the products, any desorption included, in eV", "methods_and_checks": ["Plane-wave PAW DFT on slabs in the DFT code, with no zero-point terms. A learned potential proposed the structures, r²SCAN+rVV10 converged them, and any other method is a single point on those. Where 17 saddles from the same search were set against experiments, mostly for small molecules on silicon and metals, r²SCAN+rVV10's energy from the gas was off by 0.38 eV on average (70% of their mean size), and too low in 16. Against seven measured activation energies of eliminations from silanes, halodisilanes and germanes in the gas, r²SCAN+rVV10 with zero-point terms was off by 0.18 eV on average (8%), and missed our mark on the changes between like reactions (0.28 eV off, or about 100% of their mean size). On those molecules ωB97M-V (7%) and CCSD(T) (5%) met our marks. The highest step of one atom's removal didn't predict the measured activation energies of eight whole etches of Si and SiO₂, and missed our mark. Three of those, all by halogens or their atoms, had a stage for which no path to a stable product was found, and the other five were off by 0.8 eV on average (about 80%). RPBE has no dispersion term, so can put a state that dispersion binds, as it does a large adsorbed molecule, far too high. The methods' agreement is therefore also counted without it. A value “on a cluster” is a hybrid's on the slab, corrected to the named method on a cluster that is cut from it, and so isn't independent of that hybrid's."], "members": [{"member": "amorphous SiO₂ with 4.1 OH per nm²; site 2; (*O)₂Si(OH)₂; bond to OH", "note": "Its own record lists a doubt.", "r²SCAN+rVV10": 0.99, "CCSD(T) on a cluster": 1.17, "HSE06-D3(BJ)": 1.11, "rev-vdW-DF2": 0.99, "RPBE": 1.12, "ωB97M-V": 1.05}, {"member": "α-quartz SiO₂(0001) with 9.7 geminal silanols per nm²; site 1; (*O)₂Si(OH)₂; bond to OH", "r²SCAN+rVV10": 1.04, "CCSD(T) on a cluster": 1.25, "HSE06-D3(BJ)": 1.14, "rev-vdW-DF2": 1.02, "RPBE": 1.21, "ωB97M-V": 1.12}], "agreement": {"margin": 0.03, "all methods but CCSD(T) on a cluster and RPBE": {"on_each_member's_sign": {"agree": 2, "disagree": 0}, "on_each_pair's_order": {"agree": 0, "disagree": 0, "too_close_to_tell": 1}}, "all methods": {"on_each_member's_sign": {"agree": 2, "disagree": 0}, "on_each_pair's_order": {"agree": 0, "disagree": 0, "too_close_to_tell": 1}}, "HSE06-D3(BJ) against r²SCAN+rVV10": {"on_each_member's_sign": {"agree": 2, "disagree": 0}, "on_each_pair's_order": {"agree": 0, "disagree": 0, "too_close_to_tell": 1}, "mean_difference": 0.11, "mean_absolute_difference_as_percent_of_the_mean_size": 10.8, "mean_absolute_difference_in_changes_between_members_as_percent_of_their_mean_size": 40.0}, "rev-vdW-DF2 against r²SCAN+rVV10": {"on_each_member's_sign": {"agree": 2, "disagree": 0}, "on_each_pair's_order": {"agree": 0, "disagree": 0, "too_close_to_tell": 1}, "mean_difference": -0.01, "mean_absolute_difference_as_percent_of_the_mean_size": 1.0, "mean_absolute_difference_in_changes_between_members_as_percent_of_their_mean_size": 40.0}, "ωB97M-V against r²SCAN+rVV10": {"on_each_member's_sign": {"agree": 2, "disagree": 0}, "on_each_pair's_order": {"agree": 1, "disagree": 0}, "mean_difference": 0.07, "mean_absolute_difference_as_percent_of_the_mean_size": 6.9, "mean_absolute_difference_in_changes_between_members_as_percent_of_their_mean_size": 40.0}, "CCSD(T) on a cluster against r²SCAN+rVV10": {"on_each_member's_sign": {"agree": 2, "disagree": 0}, "on_each_pair's_order": {"agree": 1, "disagree": 0}, "mean_difference": 0.195, "mean_absolute_difference_as_percent_of_the_mean_size": 19.2, "mean_absolute_difference_in_changes_between_members_as_percent_of_their_mean_size": 60.0}, "RPBE against r²SCAN+rVV10": {"on_each_member's_sign": {"agree": 2, "disagree": 0}, "on_each_pair's_order": {"agree": 1, "disagree": 0}, "mean_difference": 0.15, "mean_absolute_difference_as_percent_of_the_mean_size": 14.8, "mean_absolute_difference_in_changes_between_members_as_percent_of_their_mean_size": 80.0}}}, {"quantity": "the saddle's energy from the gas, in eV", "methods_and_checks": ["Plane-wave PAW DFT on slabs in the DFT code, with no zero-point terms. A learned potential proposed the structures, r²SCAN+rVV10 converged them, and any other method is a single point on those. Where 17 saddles from the same search were set against experiments, mostly for small molecules on silicon and metals, r²SCAN+rVV10's energy from the gas was off by 0.38 eV on average (70% of their mean size), and too low in 16. Against seven measured activation energies of eliminations from silanes, halodisilanes and germanes in the gas, r²SCAN+rVV10 with zero-point terms was off by 0.18 eV on average (8%), and missed our mark on the changes between like reactions (0.28 eV off, or about 100% of their mean size). On those molecules ωB97M-V (7%) and CCSD(T) (5%) met our marks. The highest step of one atom's removal didn't predict the measured activation energies of eight whole etches of Si and SiO₂, and missed our mark. Three of those, all by halogens or their atoms, had a stage for which no path to a stable product was found, and the other five were off by 0.8 eV on average (about 80%). RPBE has no dispersion term, so can put a state that dispersion binds, as it does a large adsorbed molecule, far too high. The methods' agreement is therefore also counted without it. A value “on a cluster” is a hybrid's on the slab, corrected to the named method on a cluster that is cut from it, and so isn't independent of that hybrid's."], "members": [{"member": "amorphous SiO₂ with 4.1 OH per nm²; site 2; (*O)₂Si(OH)₂; bond to OH", "note": "Its own record lists a doubt.", "r²SCAN+rVV10": 0.21, "CCSD(T) on a cluster": 0.49, "HSE06-D3(BJ)": 0.37, "rev-vdW-DF2": 0.25, "RPBE": 0.65, "ωB97M-V": 0.35}, {"member": "α-quartz SiO₂(0001) with 9.7 geminal silanols per nm²; site 1; (*O)₂Si(OH)₂; bond to OH", "r²SCAN+rVV10": 0.46, "CCSD(T) on a cluster": 0.8, "HSE06-D3(BJ)": 0.59, "rev-vdW-DF2": 0.48, "RPBE": 0.92, "ωB97M-V": 0.66}], "agreement": {"margin": 0.03, "all methods but CCSD(T) on a cluster and RPBE": {"on_each_member's_sign": {"agree": 2, "disagree": 0}, "on_each_pair's_order": {"agree": 1, "disagree": 0}}, "all methods": {"on_each_member's_sign": {"agree": 2, "disagree": 0}, "on_each_pair's_order": {"agree": 1, "disagree": 0}}, "HSE06-D3(BJ) against r²SCAN+rVV10": {"on_each_member's_sign": {"agree": 2, "disagree": 0}, "on_each_pair's_order": {"agree": 1, "disagree": 0}, "mean_difference": 0.145, "mean_absolute_difference_as_percent_of_the_mean_size": 43.3, "mean_absolute_difference_in_changes_between_members_as_percent_of_their_mean_size": 12.0}, "rev-vdW-DF2 against r²SCAN+rVV10": {"on_each_member's_sign": {"agree": 2, "disagree": 0}, "on_each_pair's_order": {"agree": 1, "disagree": 0}, "mean_difference": 0.03, "mean_absolute_difference_as_percent_of_the_mean_size": 9.0, "mean_absolute_difference_in_changes_between_members_as_percent_of_their_mean_size": 8.0}, "ωB97M-V against r²SCAN+rVV10": {"on_each_member's_sign": {"agree": 2, "disagree": 0}, "on_each_pair's_order": {"agree": 1, "disagree": 0}, "mean_difference": 0.17, "mean_absolute_difference_as_percent_of_the_mean_size": 50.7, "mean_absolute_difference_in_changes_between_members_as_percent_of_their_mean_size": 24.0}, "CCSD(T) on a cluster against r²SCAN+rVV10": {"on_each_member's_sign": {"agree": 2, "disagree": 0}, "on_each_pair's_order": {"agree": 1, "disagree": 0}, "mean_difference": 0.31, "mean_absolute_difference_as_percent_of_the_mean_size": 92.5, "mean_absolute_difference_in_changes_between_members_as_percent_of_their_mean_size": 24.0}, "RPBE against r²SCAN+rVV10": {"on_each_member's_sign": {"agree": 2, "disagree": 0}, "on_each_pair's_order": {"agree": 1, "disagree": 0}, "mean_difference": 0.45, "mean_absolute_difference_as_percent_of_the_mean_size": 134.3, "mean_absolute_difference_in_changes_between_members_as_percent_of_their_mean_size": 8.0}}}, {"quantity": "the adsorption energy, in eV", "methods_and_checks": ["Plane-wave PAW DFT on slabs in the DFT code, with no zero-point terms. A learned potential proposed the structures, r²SCAN+rVV10 converged them, and any other method is a single point on those. Where 17 saddles from the same search were set against experiments, mostly for small molecules on silicon and metals, r²SCAN+rVV10's energy from the gas was off by 0.38 eV on average (70% of their mean size), and too low in 16. Against seven measured activation energies of eliminations from silanes, halodisilanes and germanes in the gas, r²SCAN+rVV10 with zero-point terms was off by 0.18 eV on average (8%), and missed our mark on the changes between like reactions (0.28 eV off, or about 100% of their mean size). On those molecules ωB97M-V (7%) and CCSD(T) (5%) met our marks. The highest step of one atom's removal didn't predict the measured activation energies of eight whole etches of Si and SiO₂, and missed our mark. Three of those, all by halogens or their atoms, had a stage for which no path to a stable product was found, and the other five were off by 0.8 eV on average (about 80%). RPBE has no dispersion term, so can put a state that dispersion binds, as it does a large adsorbed molecule, far too high. The methods' agreement is therefore also counted without it. A value “on a cluster” is a hybrid's on the slab, corrected to the named method on a cluster that is cut from it, and so isn't independent of that hybrid's."], "members": [{"member": "amorphous SiO₂ with 4.1 OH per nm²; site 2; (*O)₂Si(OH)₂; bond to OH", "note": "Its own record lists a doubt.", "r²SCAN+rVV10": -0.78, "CCSD(T) on a cluster": -0.69, "HSE06-D3(BJ)": -0.74, "rev-vdW-DF2": -0.74, "RPBE": -0.47, "ωB97M-V": -0.7}, {"member": "α-quartz SiO₂(0001) with 9.7 geminal silanols per nm²; site 1; (*O)₂Si(OH)₂; bond to OH", "r²SCAN+rVV10": -0.58, "CCSD(T) on a cluster": -0.44, "HSE06-D3(BJ)": -0.55, "rev-vdW-DF2": -0.55, "RPBE": -0.29, "ωB97M-V": -0.46}], "agreement": {"margin": 0.03, "all methods but CCSD(T) on a cluster and RPBE": {"on_each_member's_sign": {"agree": 2, "disagree": 0}, "on_each_pair's_order": {"agree": 1, "disagree": 0}}, "all methods": {"on_each_member's_sign": {"agree": 2, "disagree": 0}, "on_each_pair's_order": {"agree": 1, "disagree": 0}}, "HSE06-D3(BJ) against r²SCAN+rVV10": {"on_each_member's_sign": {"agree": 2, "disagree": 0}, "on_each_pair's_order": {"agree": 1, "disagree": 0}, "mean_difference": 0.035, "mean_absolute_difference_as_percent_of_the_mean_size": 5.1, "mean_absolute_difference_in_changes_between_members_as_percent_of_their_mean_size": 5.0}, "rev-vdW-DF2 against r²SCAN+rVV10": {"on_each_member's_sign": {"agree": 2, "disagree": 0}, "on_each_pair's_order": {"agree": 1, "disagree": 0}, "mean_difference": 0.035, "mean_absolute_difference_as_percent_of_the_mean_size": 5.1, "mean_absolute_difference_in_changes_between_members_as_percent_of_their_mean_size": 5.0}, "ωB97M-V against r²SCAN+rVV10": {"on_each_member's_sign": {"agree": 2, "disagree": 0}, "on_each_pair's_order": {"agree": 1, "disagree": 0}, "mean_difference": 0.1, "mean_absolute_difference_as_percent_of_the_mean_size": 14.7, "mean_absolute_difference_in_changes_between_members_as_percent_of_their_mean_size": 20.0}, "CCSD(T) on a cluster against r²SCAN+rVV10": {"on_each_member's_sign": {"agree": 2, "disagree": 0}, "on_each_pair's_order": {"agree": 1, "disagree": 0}, "mean_difference": 0.115, "mean_absolute_difference_as_percent_of_the_mean_size": 16.9, "mean_absolute_difference_in_changes_between_members_as_percent_of_their_mean_size": 25.0}, "RPBE against r²SCAN+rVV10": {"on_each_member's_sign": {"agree": 2, "disagree": 0}, "on_each_pair's_order": {"agree": 1, "disagree": 0}, "mean_difference": 0.3, "mean_absolute_difference_as_percent_of_the_mean_size": 44.1, "mean_absolute_difference_in_changes_between_members_as_percent_of_their_mean_size": 10.0}}}, {"quantity": "the reaction energy, in eV", "methods_and_checks": ["Plane-wave PAW DFT on slabs in the DFT code, with no zero-point terms. A learned potential proposed the structures, r²SCAN+rVV10 converged them, and any other method is a single point on those. Where 17 saddles from the same search were set against experiments, mostly for small molecules on silicon and metals, r²SCAN+rVV10's energy from the gas was off by 0.38 eV on average (70% of their mean size), and too low in 16. Against seven measured activation energies of eliminations from silanes, halodisilanes and germanes in the gas, r²SCAN+rVV10 with zero-point terms was off by 0.18 eV on average (8%), and missed our mark on the changes between like reactions (0.28 eV off, or about 100% of their mean size). On those molecules ωB97M-V (7%) and CCSD(T) (5%) met our marks. The highest step of one atom's removal didn't predict the measured activation energies of eight whole etches of Si and SiO₂, and missed our mark. Three of those, all by halogens or their atoms, had a stage for which no path to a stable product was found, and the other five were off by 0.8 eV on average (about 80%). RPBE has no dispersion term, so can put a state that dispersion binds, as it does a large adsorbed molecule, far too high. The methods' agreement is therefore also counted without it. A value “on a cluster” is a hybrid's on the slab, corrected to the named method on a cluster that is cut from it, and so isn't independent of that hybrid's."], "members": [{"member": "amorphous SiO₂ with 4.1 OH per nm²; site 2; (*O)₂Si(OH)₂; bond to OH", "note": "Its own record lists a doubt. It's to the lowest product found. The path's own is -0.25 eV in r²SCAN+rVV10.", "r²SCAN+rVV10": -0.31, "CCSD(T) on a cluster": -0.3, "HSE06-D3(BJ)": -0.27, "rev-vdW-DF2": -0.27, "RPBE": -0.41, "ωB97M-V": -0.29}, {"member": "α-quartz SiO₂(0001) with 9.7 geminal silanols per nm²; site 1; (*O)₂Si(OH)₂; bond to OH", "note": "It's to the lowest product found. The path's own is -0.02 eV in r²SCAN+rVV10.", "r²SCAN+rVV10": -0.12, "CCSD(T) on a cluster": -0.1, "HSE06-D3(BJ)": -0.07, "rev-vdW-DF2": -0.07, "RPBE": -0.2, "ωB97M-V": -0.09}], "agreement": {"margin": 0.03, "all methods but CCSD(T) on a cluster and RPBE": {"on_each_member's_sign": {"agree": 2, "disagree": 0}, "on_each_pair's_order": {"agree": 1, "disagree": 0}}, "all methods": {"on_each_member's_sign": {"agree": 2, "disagree": 0}, "on_each_pair's_order": {"agree": 1, "disagree": 0}}, "HSE06-D3(BJ) against r²SCAN+rVV10": {"on_each_member's_sign": {"agree": 2, "disagree": 0}, "on_each_pair's_order": {"agree": 1, "disagree": 0}, "mean_difference": 0.045, "mean_absolute_difference_as_percent_of_the_mean_size": 20.9, "mean_absolute_difference_in_changes_between_members_as_percent_of_their_mean_size": 5.3}, "rev-vdW-DF2 against r²SCAN+rVV10": {"on_each_member's_sign": {"agree": 2, "disagree": 0}, "on_each_pair's_order": {"agree": 1, "disagree": 0}, "mean_difference": 0.045, "mean_absolute_difference_as_percent_of_the_mean_size": 20.9, "mean_absolute_difference_in_changes_between_members_as_percent_of_their_mean_size": 5.3}, "ωB97M-V against r²SCAN+rVV10": {"on_each_member's_sign": {"agree": 2, "disagree": 0}, "on_each_pair's_order": {"agree": 1, "disagree": 0}, "mean_difference": 0.025, "mean_absolute_difference_as_percent_of_the_mean_size": 11.6, "mean_absolute_difference_in_changes_between_members_as_percent_of_their_mean_size": 5.3}, "CCSD(T) on a cluster against r²SCAN+rVV10": {"on_each_member's_sign": {"agree": 2, "disagree": 0}, "on_each_pair's_order": {"agree": 1, "disagree": 0}, "mean_difference": 0.015, "mean_absolute_difference_as_percent_of_the_mean_size": 7.0, "mean_absolute_difference_in_changes_between_members_as_percent_of_their_mean_size": 5.3}, "RPBE against r²SCAN+rVV10": {"on_each_member's_sign": {"agree": 2, "disagree": 0}, "on_each_pair's_order": {"agree": 1, "disagree": 0}, "mean_difference": -0.09, "mean_absolute_difference_as_percent_of_the_mean_size": 41.9, "mean_absolute_difference_in_changes_between_members_as_percent_of_their_mean_size": 10.5}}}]}